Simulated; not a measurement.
{"formula": "C6H14Cl2Na2O9S2", "space_group": "C2/c", "property": "orbital make-up of the electronic states", "method": {"name": "r²SCAN+rVV10, with Löwdin's projections of the states", "program": "our DFT code", "known_error": "In our tests on 61 crystals, our DFT code and VASP agreed within 0.05 eV on a centre and 1 point on a share nine times in ten, but another choice of orbitals often changes a share by 10 to 60% of itself, and typically moves a centre by 0.1 eV, or by 0.3 for an early metal's d and 0.7 for a metal's p."}, "notes": ["Our DFT code projects the states on free atoms' orbitals, made orthogonal by Löwdin's method, and our own script averages over energy, so counts and shares are approximate.", "A shell's centre is the mean energy of the middle 80% of its filled states, over all its element's atoms, and its marks are the means around their 10% and 90% points. Its count includes its share of the bonds, so a formally empty shell has one too.", "Energies are from the valence-band top, and states are counted down to −12 eV. A shell may have gaps between its marks, so its centre is a mean and needn't be a level. Weight in a distant band can pull a mark far out, and the centre too.", "The shares of the highest filled and the lowest empty state are means over any states that are degenerate with them. Those within 0.3 eV can differ, since a flatter band nearby can outweigh that state.", "The rest of the states lies in shells that aren't named, such as most elements' outer s, or in no orbital, as between the atoms. Most metals' empty p shells aren't projected on, so their neighbours' counts and shares take in part of that weight.", "The remaining notes are on the crystal's structure and ground state.", "The gap in r²SCAN+rVV10 is typically 20 to 30% too narrow, by our tests."], "caution": "Some of these results are doubtful; see the notes after them.", "values": {"filled_shells": {"H 1s": {"electrons_per_atom": 0.6, "centre_eV": -5.2, "lower_mark_eV": -9.5, "upper_mark_eV": -1.4}, "C 2p": {"electrons_per_atom": 2.9, "centre_eV": -4.65, "lower_mark_eV": -8.4, "upper_mark_eV": -1.2}, "O 2p": {"electrons_per_atom": 4.9, "centre_eV": -2.58, "lower_mark_eV": -6.7, "upper_mark_eV": -0.2}, "S 3p": {"electrons_per_atom": 1.5, "centre_eV": -5.97, "lower_mark_eV": -10.3, "upper_mark_eV": -3.7}, "Cl 3p": {"electrons_per_atom": 5.2, "centre_eV": -1.81, "lower_mark_eV": -4.9, "upper_mark_eV": -0.7}}, "shares_within_0.3_eV_of_the_valence_band_top_percent": {"O 2p": 83, "C 2p": 10, "Cl 3p": 4, "H 1s": 1, "the rest": 2}, "shares_within_0.3_eV_of_the_conduction_band_bottom_percent": {"C 2p": 36, "Cl 3p": 24, "H 1s": 5, "O 2p": 1, "S 3p": 1, "the rest": 33}, "shares_of_the_highest_filled_state_percent": {"O 2p": 85, "C 2p": 9, "Cl 3p": 4, "H 1s": 1, "the rest": 2}, "shares_of_the_lowest_empty_state_percent": {"C 2p": 35, "Cl 3p": 23, "H 1s": 5, "O 2p": 2, "S 3p": 1, "the rest": 35}}, "structure": {"cell": {"a": 27.494, "b": 5.268, "c": 10.457, "beta": 102.4}, "sites": [["Na", "8f", 0.0448, 0.1097, 0.1296], ["H", "8f", 0.02, 0.2471, 0.8136], ["H", "8f", 0.0964, 0.3221, 0.742], ["H", "8f", 0.1274, 0.0344, 0.4667], ["H", "8f", 0.1609, 0.4436, 0.6772], ["H", "8f", 0.1601, 0.3209, 0.4536], ["H", "8f", 0.1822, 0.1243, 0.1729], ["H", "8f", 0.2226, 0.114, 0.6337], ["C", "8f", 0.1327, 0.2308, 0.5007], ["C", "8f", 0.1497, 0.2478, 0.6501], ["C", "8f", 0.194, 0.0727, 0.6883], ["O", "4e", 0, 0.8648, 0.25], ["O", "8f", 0.036, 0.2339, 0.4745], ["O", "8f", 0.0705, 0.3995, 0.2955], ["O", "8f", 0.0795, 0.3573, 0.9948], ["O", "8f", 0.1125, 0.17, 0.7161], ["S", "8f", 0.0752, 0.3874, 0.4385], ["Cl", "8f", 0.2231, 0.1032, 0.8592]], "relaxed_in": "r²SCAN+rVV10", "starting_structure": "a measured one from the Crystallography Open Database"}, "ground_state": {"method": "r²SCAN+rVV10", "program": "our DFT code", "energy_above_hull_meV_per_atom": 166, "magnetic_order": "none"}, "notes_on_the_results": {"notes": ["What a shell has below the lowest energy that is counted, as in the 2s bands of N, O and F, is left out, so its count can be short. That limit may run through a band here, so the marks and centres of S 3p may depend on it.", "The remaining notes are on the crystal's structure and ground state.", "Its volume ends 6% smaller than in the measured structure from which it began. The calculation leaves out thermal and zero-point expansion."]}, "run_times": {"this_property": ["Our DFT code, r²SCAN+rVV10 single point with density of states (70 atoms, 75 k-points, 726-point k-mesh for the density of states): 7.2 min on 16 vCPUs (AMD EPYC)."]}}